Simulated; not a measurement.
{"formula": "Ba2BiScS5", "space_group": "Cmc2_1", "property": "band gap", "method": {"name": "HSE06, without phonons or spin–orbit coupling, but for the values that name the coupling", "program": "dft", "known_error": "In our tests on 56 compounds of Tl, Pb or Bi, HSE06 without spin–orbit coupling missed the measured gap by 0.5 eV on average, and was usually too wide."}, "notes": ["HSE06's band edges were sought on its k-mesh, at points where the ground state's bands lie at or near their edges, and where its own levels pointed to a narrower gap. So a place that symmetry doesn't fix is usually taken from those bands, and is only rough.", "The change that spin–orbit coupling makes to the gap is from HSE06 made self-consistent with it.", "In our tests on 16 gaps under 4 eV, HSE06 with the coupling was 0.2 eV narrower than measured on average, and it can be 1 eV narrower in an ionic crystal.", "Coordinates of k are in the reciprocal axes of the conventional cell."], "values": {"band_gap_eV": 1.61, "gap_type": "indirect, but nearly direct", "valence_top_at": "near k = (0.5, 0, 0)", "conduction_bottom_at": "zone-boundary point k = (0.5, 0.5, 0)", "least_direct_gap_eV": 1.62, "least_direct_gap_at": "zone-boundary point k = (0.5, 0.5, 0)", "band_gap_with_spin_orbit_eV": 1.42, "least_direct_gap_with_spin_orbit_eV": 1.43}, "structure": {"cell": {"a": 4.137, "b": 17.359, "c": 13.303}, "sites": [["Ba", "4a", 0, 0.1065, 0], ["Ba", "4a", 0, 0.1449, 0.3774], ["Bi", "4a", 0, 0.4658, 0.2258], ["Sc", "4a", 0, 0.2154, 0.6571], ["S", "4a", 0, 0.07, 0.6078], ["S", "4a", 0, 0.2786, 0.0336], ["S", "4a", 0, 0.318, 0.2901], ["S", "4a", 0, 0.36, 0.6848], ["S", "4a", 0, 0.4893, 0.9167]], "relaxed_in": "r²SCAN+rVV10", "starting_structure": "a calculated one from the Alexandria database"}, "ground_state": {"method": "r²SCAN+rVV10", "program": "dft", "energy_above_hull_meV_per_atom": 98, "band_gap_eV": 1.23, "band_gap_with_spin_orbit_eV": 1.06, "magnetic_order": "none"}, "notes_on_the_results": {"notes": ["At their nearest, the two edges' k-points lie 0.18 Å⁻¹ apart."]}, "run_times": {"this_property": ["HSE06 single point with band energies (18 atoms, 40 k-points, bands at 4 k-points): 33 s on 32 vCPUs (AMD EPYC).", "HSE06 single point with band energies (18 atoms, 10 k-points, bands at 3 k-points): 20 s on 16 vCPUs (AMD EPYC).", "HSE06+SOC single point with band energies (18 atoms, 10 k-points, bands at 3 k-points): 88 s on 32 vCPUs (AMD EPYC).", "Together these used 70 vCPU-minutes."]}}